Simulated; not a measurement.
{"formula": "Tl2MnCl5", "space_group": "Cm", "property": "band gap", "method": {"name": "HSE06, without phonons or spin–orbit coupling, but for the values that name the coupling", "program": "dft", "known_error": "In our tests on 44 magnetic insulators of 3d metals, HSE06 missed the measured gap, mostly an edge of absorption, by 0.7 eV on average, and was usually too wide."}, "notes": ["The least direct gap is taken within one spin.", "That is with the moments along c, and is only an estimate, since a magnet's band edges may be other states in the two methods.", "Coordinates of k are in the reciprocal axes of the conventional cell.", "The remaining notes are on the crystal's structure and ground state.", "r²SCAN+U+rVV10 can choose the wrong magnetic order, or give one to a crystal that really has none."], "values": {"band_gap_eV": 1.91, "gap_type": "indirect", "valence_top_at": "Γ", "conduction_bottom_at": "zone-boundary point k = (0.5, 0.5, −0.5)", "least_direct_gap_eV": 2.25, "least_direct_gap_at": "zone-boundary point k = (0.5, 0.5, 0)", "band_gap_with_spin_orbit_eV": 1.91, "sizes_of_the_largest_moments_within_atomic_spheres_μB": {"Mn": 3.68}}, "structure": {"cell": {"a": 11.389, "b": 6.974, "c": 7.134, "beta": 126.77}, "sites": [["Tl", "2a", 0, 0, 0], ["Tl", "2a", 0.4974, 0, 0.4594], ["Mn", "2a", 0.2282, 0, 0.702], ["Cl", "2a", 0.9729, 0, 0.4181], ["Cl", "4b", 0.2458, 0.2305, 0.9476], ["Cl", "4b", 0.2828, 0.2299, 0.5347]], "relaxed_in": "r²SCAN+U+rVV10 (U = 1.7 eV on Mn)", "starting_structure": "a calculated one from the Alexandria database"}, "ground_state": {"method": "r²SCAN+U+rVV10", "program": "dft", "energy_above_hull_meV_per_atom": 81, "band_gap_eV": 0.9, "band_gap_with_spin_orbit_eV": 0.9, "magnetic_order": "ferromagnetic"}, "notes_on_the_results": {"notes": ["Both edges belong to the majority spin.", "Spin–orbit coupling doesn't change the gap in r²SCAN+U+rVV10 on this structure, and so is taken not to change HSE06's.", "The remaining notes are on the crystal's structure and ground state.", "The crystal's relaxation began in space group I4mm with 8 atoms in the primitive cell, and didn't keep that symmetry."]}, "run_times": {"this_property": ["HSE06 single point with band energies (8 atoms, 3×3×3 k-mesh, bands at 7 k-points, spin-polarised): 42 s on 16 vCPUs (Intel Xeon)."]}}